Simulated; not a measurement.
{"material": "amorphous Sn₆₈In₁₇W₁₅ oxide", "family": "amorphous oxide semiconductors", "design": {"base": "Sn", "second": "In", "second_percent": 17, "third": "W", "third_percent": 15, "fourth": null, "fourth_percent": 0}, "nominal_atomic_percent": {"In": 5.55, "O": 67.37, "Sn": 22.19, "W": 4.89}, "method": "One cell of this glass, which learned potentials quenched from the melt and DFT then relaxed. One cell's values scatter about the glass's. Springs kept the hot anions from pairing. So fast a quench leaves more disorder than a real glass has, and the composition may really crystallise or unmix. VASP then calculated the cells in r²SCAN+rVV10 at one k-point, without spin. A cell counts as relaxed if no force is over 0.15 eV/Å. A learned potential proposes how the ions follow a strain or a field, and directions in which it slides are pinned. That can leave one cell's modulus a fifth too high. The moduli are Voigt's averages, an upper bound. Neighbours are counted within 1.32 times the cation's usual distance to its three nearest anions, and their means are over the cations. The mean bond length averages each kind of bond's median. The formation energy is from the elements' crystals and molecules, whose runs had their own cutoff and k-meshes, with no correction. The electrons' responses are plain r²SCAN's. ε∞ is from our DFT code, by perturbation theory on a 3×3×3 mesh, with the cells as VASP had relaxed them. The ions' part of κ is VASP's, with Born charges from a finite field at one k-point. The spectrum is VASP's, of independent electrons on a 3×3×3 mesh, with the empty bands raised by HSE06's shift. Tauc's line is fitted where α is 30,000 to 200,000 per cm, and no gap is given where it ends well below the cells' lowest transitions. The index is at 633 nm, from our DFT code's ε∞, with that spectrum's dispersion.", "check_against_measurements": {"summary": "Against measurements on dense films and bulk glasses of oxides and oxynitrides, this method's mean error, and its root-mean-square error in a change, were: density 1% low and 5% (45 cases); Young's modulus 18% low and 21% (29 cases); index 1% high and 3% (34 cases); dielectric constant κ 3% low and 37% (76 cases); Tauc gap 13% low and 23% (31 cases, and 1 with no value). Over amorphous materials of all sorts, they were 1% high and 2% for 50 bond lengths, and 1% high and 13% for 53 coordination numbers. No formation energy or thermal conductivity was compared. Those cases had ε∞ from VASP's finite field at one k-point, so the index and κ with our DFT code's ε∞ haven't been compared with measurements.", "properties": {"density": {"bar": "met", "least_change_taken_as_resolved": "12%"}, "Young's modulus": {"bar": "missed, with an error in a change of 21% (23% among films), against a bar of 11% and 64% for predicting no change", "least_change_taken_as_resolved": "26%"}, "refractive index": {"bar": "missed, with an error in a change of 4.1% among films, against a bar of 3.5% and 19% for predicting no change", "least_change_taken_as_resolved": "7%"}, "dielectric constant κ": {"bar": "missed, with an error in a change of 37% (45% among films), against a bar of 15% and 90% for predicting no change", "least_change_taken_as_resolved": "57%"}, "mean bond length": {"bar": "missed, with an error in a change of 2.7% among films, against a bar of 2% and 22% for predicting no change", "least_change_taken_as_resolved": "4%"}, "mean coordination number": {"bar": "missed, with an error in a change of 13% (15% among films), against a bar of 10% and 69% for predicting no change", "least_change_taken_as_resolved": "17%"}}}, "atoms_in_the_cell": {"In": 4, "O": 65, "Sn": 22, "W": 5}, "density_g_per_cm3": 6.72, "youngs_modulus_gpa": 101.505, "mean_coordination": 5.677, "mean_bond_length_angstrom": 2.039, "formation_energy_ev_per_atom": -1.806, "static_dielectric_constant": 15.992, "refractive_index": 2.152, "tauc_gap_ev": 3.029, "bulk_modulus_gpa": 94.387, "shear_modulus_gpa": 38.426, "electronic_dielectric_constant": 4.398, "hse06_gap_between_levels_at_gamma_ev": 2.614, "failures": [], "structure_from_the_learned_potential": {"cubic_cell_side_angstrom": 10.739, "positions_angstrom": {"In": [[7.944, 0.864, 3.126], [2.52, 7.597, 6.414], [10.084, 9.404, 0.464], [2.827, 8.362, 9.958]], "O": [[6.572, 2.528, 2.782], [0.946, 1.953, 1.679], [9.666, 7.536, 4.514], [2.481, 1.511, 3.925], [0.631, 4.646, 8.14], [10.596, 0.907, 4.906], [4.233, 0.695, 1.802], [2.113, 2.126, 9.586], [9.511, 9.99, 6.471], [1.391, 4.796, 0.898], [6.421, 8.483, 3.697], [8.838, 4.979, 5.128], [4.239, 8.986, 5.697], [4.093, 4.156, 3.711], [8.841, 3.166, 7.381], [5.766, 6.221, 5.094], [8.778, 5.53, 8.24], [10.447, 3.438, 10.231], [3.501, 4.661, 9.535], [2.665, 0.498, 6.88], [3.373, 6.763, 3.308], [2.73, 7.035, 0.932], [6.591, 3.685, 5.232], [5.085, 5.84, 1.516], [9.688, 7.707, 7.662], [9.74, 5.025, 2.808], [0.979, 9.564, 8.117], [6.709, 10.658, 0.489], [0.28, 1.551, 7.67], [2.9, 10.555, 9.695], [0.626, 9.246, 2.977], [8.697, 9.779, 3.71], [5.328, 0.192, 7.02], [8.22, 0.448, 8.211], [1.017, 4.014, 4.455], [0.123, 0.272, 10.016], [7.266, 5.855, 2.761], [6.926, 8.436, 6.921], [6.072, 9.812, 8.986], [9.568, 7.69, 1.577], [8.424, 8.94, 9.966], [4.33, 3.036, 6.712], [4.566, 8.901, 0.398], [6.292, 7.283, 9.751], [7.023, 7.88, 1.336], [3.573, 3.236, 1.351], [4.088, 8.276, 8.197], [3.228, 9.316, 3.167], [4.966, 1.946, 9.866], [3.084, 5.713, 6.406], [8.233, 2.188, 10.406], [7.71, 1.207, 5.364], [9.229, 0.29, 1.505], [1.762, 7.229, 8.434], [1.455, 8.992, 0.738], [10.684, 6.535, 10.001], [1.014, 6.639, 2.876], [1.619, 9.196, 5.403], [0.595, 6.446, 6.249], [8.631, 5.172, 0.359], [4.89, 0.999, 4.57], [6.561, 4.317, 9.92], [6.513, 2.432, 7.983], [5.851, 5.112, 7.418], [9.24, 2.541, 3.182]], "Sn": [[10.391, 5.897, 1.171], [9.318, 1.312, 6.616], [4.564, 4.776, 5.655], [7.921, 4.052, 3.489], [5.951, 1.876, 6.076], [10.692, 5.7, 4.501], [8.625, 3.899, 9.426], [3.18, 5.181, 1.878], [5.017, 3.704, 8.681], [7.68, 4.763, 6.697], [3.101, 10.605, 4.901], [0.595, 2.291, 3.613], [4.423, 2.272, 3.005], [8.502, 9.207, 8.021], [8.239, 7.903, 3.116], [6.763, 5.902, 0.415], [5.391, 6.887, 3.31], [6.78, 1.062, 9.52], [3.371, 1.376, 0.221], [1.633, 4.04, 9.738], [10.419, 9.504, 4.762], [10.138, 1.691, 0.457]], "W": [[5.311, 9.17, 7.211], [6.279, 8.918, 10.738], [0.116, 6.433, 8.164], [2.036, 8.211, 2.391], [1.564, 0.429, 8.336]]}}, "structure_relaxed_by_dft": {"cubic_cell_side_angstrom": 10.752, "positions_angstrom": {"In": [[7.975, 0.866, 3.133], [2.533, 7.654, 6.484], [10.105, 9.394, 0.492], [2.858, 8.379, 9.982]], "O": [[6.589, 2.537, 2.792], [0.955, 1.893, 1.651], [9.67, 7.53, 4.545], [2.479, 1.495, 3.925], [0.651, 4.577, 8.17], [10.587, 0.915, 4.891], [4.257, 0.695, 1.807], [2.092, 2.133, 9.61], [9.526, 9.99, 6.469], [1.409, 4.774, 0.975], [6.423, 8.558, 3.614], [8.899, 4.893, 5.166], [4.242, 9.021, 5.726], [4.111, 4.163, 3.715], [8.836, 3.159, 7.426], [5.643, 6.364, 5.175], [8.803, 5.561, 8.232], [10.434, 3.482, 10.335], [3.5, 4.661, 9.553], [2.712, 0.536, 6.894], [3.385, 6.769, 3.271], [2.761, 7.022, 0.918], [6.577, 3.743, 5.222], [5.161, 5.799, 1.529], [9.833, 7.815, 7.921], [9.713, 5.047, 2.816], [1.104, 9.549, 8.096], [6.684, 10.704, 0.468], [0.272, 1.507, 7.675], [2.906, 10.572, 9.733], [0.632, 9.274, 2.967], [8.716, 9.776, 3.698], [5.436, 0.174, 6.953], [8.206, 0.446, 8.198], [1.031, 4.02, 4.386], [0.105, 0.232, 9.999], [7.278, 5.922, 2.98], [6.971, 8.428, 6.966], [6.006, 9.861, 9.006], [9.584, 7.681, 1.584], [8.388, 9.024, 10.004], [4.309, 3.062, 6.691], [4.606, 8.892, 0.428], [6.283, 7.365, 9.657], [7.058, 7.811, 1.28], [3.601, 3.234, 1.344], [4.048, 8.312, 8.187], [3.236, 9.313, 3.174], [4.944, 1.948, 9.853], [2.979, 5.734, 6.318], [8.237, 2.188, 10.375], [7.741, 1.284, 5.349], [9.218, 0.284, 1.485], [1.794, 7.16, 8.492], [1.453, 8.955, 0.732], [10.73, 6.399, 10.046], [1.004, 6.661, 2.914], [1.614, 9.205, 5.407], [0.5, 6.421, 6.301], [8.557, 5.205, 0.373], [4.898, 1.009, 4.566], [6.551, 4.311, 9.865], [6.489, 2.432, 7.955], [5.845, 5.12, 7.418], [9.261, 2.552, 3.14]], "Sn": [[10.383, 5.871, 1.178], [9.33, 1.307, 6.621], [4.531, 4.824, 5.66], [7.928, 4.059, 3.499], [5.951, 1.911, 6.049], [10.704, 5.692, 4.505], [8.65, 3.929, 9.448], [3.231, 5.185, 1.867], [4.986, 3.695, 8.654], [7.691, 4.749, 6.715], [3.112, 10.605, 4.9], [0.602, 2.276, 3.585], [4.444, 2.277, 3.003], [8.529, 9.228, 8.042], [8.249, 7.88, 3.129], [6.699, 5.943, 0.259], [5.407, 6.928, 3.331], [6.766, 1.084, 9.496], [3.367, 1.381, 0.238], [1.621, 4.055, 9.809], [10.436, 9.512, 4.751], [10.142, 1.665, 0.424]], "W": [[5.349, 9.182, 7.241], [6.326, 8.954, 0.021], [0.152, 6.386, 8.18], [2.041, 8.193, 2.401], [1.601, 0.432, 8.344]]}}, "run_times": ["r²SCAN response to a field in our DFT code, 4 runs (96 to 104 atoms): 30 to 37 s each on one H100."]}